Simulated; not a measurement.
{"material": "Ba₀.₅Pb₀.₅Zr₀.₅Sn₀.₅O₃/BaZrO₃ on Ba₀.₅Pb₀.₅Zr₀.₅Sn₀.₅O₃(001)", "family": "junctions of perovskite oxides", "design": {"substrate": "Ba0.5Pb0.5Zr0.5Sn0.5O3", "face": "001", "first": "Ba0.5Pb0.5Zr0.5Sn0.5O3", "second": "BaZrO3"}, "junction": "Ba₀.₅Pb₀.₅Zr₀.₅Sn₀.₅O₃/BaZrO₃ on Ba₀.₅Pb₀.₅Zr₀.₅Sn₀.₅O₃(001)", "structure": "perovskite", "substrate": "Ba₀.₅Pb₀.₅Zr₀.₅Sn₀.₅O₃", "face": "(001)", "method": {"program": "dft", "version": "0.2.0 for most permittivities and relaxations of superlattices", "settings": "PAW at 520 eV. Each layer is relaxed in r²SCAN as a strained bulk crystal. Its band edges are those of a dielectric-dependent hybrid, which is PBE0 with its share of exact exchange set once to the inverse of the layer's electronic permittivity in r²SCAN. r²SCAN adds the shifts from a finer k-mesh and from spin–orbit coupling. The potentials at the atoms of an r²SCAN superlattice line up the two layers, whose middles are held while the interfaces relax, and the barriers are the mean of its two interfaces'."}, "check_against_measurements": {"summary": "The barrier for holes was compared with five measured junctions (Schafranek et al., 2011; Treske et al., 2015; Baniecki et al., 2017; Kim et al., 2019; Hoffmann et al., 2026), which are too few for a verdict. Two of the five are photoemission values that their authors think 0.3 and 0.4 eV too small, and two more junctions were left out since laboratories disagree. Its mean error was 0.58 eV in a value, more than the measured values' mean size of 0.34 eV, and 0.43 eV in a change between two junctions, which beats predicting no change (0.73 eV) only through one of the five. Two barriers calculated as 1.1 eV were measured as 0.16 and 0.30 eV, and one calculated as −0.54 eV as 0.15 eV. HSE06, which hadn't been chosen beforehand, did better on the same five, with 0.37 eV in a value and 0.16 eV in a change. The barrier for electrons did worse than predicting no change, with a mean error of 1.2 eV on six junctions, whose values were derived from valence offsets and gaps, or from tunnelling fits that their authors call underestimates (Kim et al., 2017 and 2019; Cho et al., 2021). Alloys and the gaps are unchecked.", "properties": {"barrier for holes": {"bar": "missed, with too few cases, an error in a change of 0.43 eV, against a bar of 0.35 and 0.73 for predicting no change, and an error in a value of 0.58 eV, against a bar of 0.17", "least_change_taken_as_resolved": "0.75 eV"}}, "failed": {"barrier for electrons": "an error in a change of 0.83 eV, against a bar of 0.13 and 0.27 for predicting no change"}}, "warnings": "An alloy is one small ordered cell, the interfaces are undoped, and the atoms don't vibrate. Whether a layer could be grown, or would relax its strain, separate or take another structure, is untested. Each bulk layer keeps a centre of inversion, so a ferroelectric is calculated unpolarised. The superlattice's free planes can polarise. In five junctions with a titanate, barring their moves in the plane changed the r²SCAN line-up by up to 0.05 eV. Relaxed in the DFT code's r²SCAN, eleven alloys' lattice constants lay from 0.1% below to 0.8% above the interpolated ones, so an alloy's strains can be out by that much. Two B cations in equal amounts are in rock-salt order, whose gap may be far from a random alloy's. The layers share an AO plane at one interface and a BO₂ plane at the other, and the barriers are the mean of the two. Those planes leave no charge even where the cations' valences differ, so any electron gas is left out.", "definitions": "The barrier for electrons is the second layer's conduction edge less the first's, and that for holes is the first's valence edge less the second's. Of the four methods, the last is the result, and the only one that the check against measurements speaks of. The substrate only sets the lattice in the plane. Strain is positive under tension, against a lattice that in an alloy is interpolated linearly between calculated ones.", "barriers_from_the_first_layer_into_the_second_eV": {"r²SCAN": {"electrons": -0.524, "holes": 0.224}, "HSE06": {"electrons": -0.493, "holes": 0.43}, "dielectric-dependent hybrid": {"electrons": -0.426, "holes": 0.514}, "that hybrid with spin–orbit coupling": {"electrons": 0.157, "holes": 0.515}}, "calculated_alignment": "straddling (type I)", "layers": [{"material": "Ba₀.₅Pb₀.₅Zr₀.₅Sn₀.₅O₃", "is_an_ordered_model_of_an_alloy": true, "strains_along_the_cell_vectors_in_the_plane_percent": [0.0, 0.0], "principal_strains_in_the_plane_percent": [0.0, 0.0], "strain_along_the_growth_percent": 0.59, "mean_bonds_A": {"Zr–O": 2.094, "Sn–O": 2.067}, "mean_B_O_B_angles_degrees": {"in the plane": 171.5, "across the plane": 166.6}, "electronic_permittivity_r2scan": 4.88, "share_of_exact_exchange": 0.205, "orbitals_of_the_edges_r2scan": {"valence": {"O 2p": 0.772, "Pb 6s": 0.211, "Pb 6p": 0.009}, "conduction": {"O 2s": 0.19, "O 2p": 0.101, "Zr 5s": 0.015, "Zr 4d": 0.197, "Sn 5s": 0.179, "Ba 5p": 0.009, "Pb 6p": 0.305}}, "gap_eV": {"r²SCAN": 4.115, "HSE06": 4.852, "dielectric-dependent hybrid": 5.198, "that hybrid with spin–orbit coupling": 4.588}, "structure_before_relaxing_A": {"symbols": ["O", "O", "O", "O", "O", "O", "O", "O", "O", "O", "O", "O", "Zr", "Sn", "Sn", "Zr", "Ba", "Pb", "Ba", "Pb"], "cell": [[5.848, 0.0, 0.0], [0.0, 5.848, 0.0], [0.0, 0.0, 8.271]], "positions": [[1.3158, 1.6082, -0.206758], [4.2398, 1.3158, 0.206758], [1.6082, 4.5322, -0.206758], [4.5322, 4.2398, 0.206758], [0.292424, 0.0, 2.06775], [2.631576, 2.924, 2.06775], [1.3158, 1.6082, 4.342258], [4.2398, 1.3158, 3.928742], [1.6082, 4.5322, 4.342258], [4.5322, 4.2398, 3.928742], [-0.292424, 0.0, 6.20325], [3.216424, 2.924, 6.20325], [0.0, 0.0, 0.0], [2.924, 2.924, 0.0], [0.0, 0.0, 4.1355], [2.924, 2.924, 4.1355], [2.924, 0.0, 2.06775], [0.0, 2.924, 2.06775], [2.924, 0.0, 6.20325], [0.0, 2.924, 6.20325]]}, "structure_after_relaxing_A": {"symbols": ["O", "O", "O", "O", "O", "O", "O", "O", "O", "O", "O", "O", "Zr", "Sn", "Sn", "Zr", "Ba", "Pb", "Ba", "Pb"], "cell": [[5.848, 0.0, 0.0], [0.0, 5.848, 0.0], [0.001291, -0.006785, 8.319861]], "positions": [[1.544287, 1.392011, 8.31525], [4.436794, 1.530986, 0.136551], [1.412498, 4.31023, 8.18331], [4.305005, 4.449204, 0.004611], [0.106023, -0.221296, 2.097145], [2.702293, 3.025268, 2.065347], [1.562364, 1.341508, 4.161436], [4.498056, 1.551239, 4.022593], [1.351235, 4.289976, 4.297268], [4.286927, 4.499707, 4.158425], [5.743268, 0.214511, 6.222716], [3.146998, 2.815947, 6.254514], [0.0, -0.0, 0.0], [2.924, 2.924, 0.0], [0.000646, -0.003392, 4.159931], [2.924646, 2.920608, 4.159931], [2.95914, 0.033283, 2.074377], [0.180317, 3.105323, 2.08484], [2.890152, -0.040067, 6.245484], [-0.179026, 2.735892, 6.235021]]}}, {"material": "BaZrO₃", "is_an_ordered_model_of_an_alloy": false, "strains_along_the_cell_vectors_in_the_plane_percent": [-1.66, -1.66], "principal_strains_in_the_plane_percent": [-1.66, -1.66], "strain_along_the_growth_percent": 1.09, "mean_bonds_A": {"Zr–O": 2.094}, "mean_B_O_B_angles_degrees": {"in the plane": 168.3, "across the plane": 180.0}, "electronic_permittivity_r2scan": 4.5, "share_of_exact_exchange": 0.222, "orbitals_of_the_edges_r2scan": {"valence": {"O 2p": 0.991}, "conduction": {"O 2p": 0.008, "Zr 4d": 0.991}}, "gap_eV": {"r²SCAN": 3.814, "HSE06": 4.788, "dielectric-dependent hybrid": 5.286, "that hybrid with spin–orbit coupling": 5.26}, "structure_before_relaxing_A": {"symbols": ["O", "O", "O", "O", "O", "O", "O", "O", "O", "O", "O", "O", "Zr", "Zr", "Zr", "Zr", "Ba", "Ba", "Ba", "Ba"], "cell": [[5.848, 0.0, 0.0], [0.0, 5.848, 0.0], [0.0, 0.0, 8.495136]], "positions": [[1.3158, 1.6082, -0.212387], [4.2398, 1.3158, 0.212387], [1.6082, 4.5322, -0.212387], [4.5322, 4.2398, 0.212387], [0.292389, 0.0, 2.123784], [2.631611, 2.924, 2.123784], [1.6082, 1.3158, 4.459955], [4.5322, 1.6082, 4.035181], [1.3158, 4.2398, 4.459955], [4.2398, 4.5322, 4.035181], [-0.292389, 0.0, 6.371352], [3.216389, 2.924, 6.371352], [0.0, 0.0, 0.0], [2.924, 2.924, 0.0], [0.0, 0.0, 4.247568], [2.924, 2.924, 4.247568], [2.924, 0.0, 2.123784], [0.0, 2.924, 2.123784], [2.924, 0.0, 6.371352], [0.0, 2.924, 6.371352]]}, "structure_after_relaxing_A": {"symbols": ["O", "O", "O", "O", "O", "O", "O", "O", "O", "O", "O", "O", "Zr", "Zr", "Zr", "Zr", "Ba", "Ba", "Ba", "Ba"], "cell": [[5.848, 0.0, 0.0], [0.0, 5.848, 0.0], [0.0, 6e-06, 8.501371]], "positions": [[1.311802, 1.612203, 8.501537], [4.235802, 1.311802, -0.000167], [1.612198, 4.536203, 8.501537], [4.536198, 4.235802, -0.000167], [-0.000225, 1e-06, 2.125343], [2.924225, 2.924001, 2.125343], [1.612198, 1.311805, 4.250519], [4.536198, 1.612201, 4.250852], [1.311802, 4.235805, 4.250519], [4.235802, 4.536201, 4.250852], [5.848225, 4e-06, 6.376028], [2.923775, 2.924004, 6.376028], [0.0, -0.0, -0.0], [2.924, 2.924, -0.0], [-0.0, 3e-06, 4.250685], [2.924, 2.924003, 4.250685], [2.923997, 1e-06, 2.125343], [3e-06, 2.924001, 2.125343], [2.924003, 4e-06, 6.376028], [-3e-06, 2.924004, 6.376028]]}}], "superlattice": {"thicknesses_A": {"Ba₀.₅Pb₀.₅Zr₀.₅Sn₀.₅O₃": 22.9, "BaZrO₃": 27.6}, "atoms_held": [1, 3, 6, 8, 11, 14, 17, 20, 23, 26, 29, 31, 34, 36, 39, 42, 45, 48, 51, 53, 56, 59, 63, 66, 70, 73, 76, 79, 82, 85, 89, 92, 95, 98, 102, 105, 108, 111, 115, 118], "structure_before_relaxing_A": {"symbols": ["O", "O", "O", "O", "O", "O", "O", "O", "O", "O", "O", "O", "O", "O", "O", "O", "O", "O", "O", "O", "O", "O", "O", "O", "O", "O", "O", "O", "O", "O", "O", "O", "O", "Zr", "Zr", "Zr", "Sn", "Sn", "Sn", "Sn", "Sn", "Zr", "Zr", "Zr", "Ba", "Ba", "Ba", "Pb", "Pb", "Pb", "Ba", "Ba", "Pb", "Pb", "Pb", "O", "O", "O", "O", "O", "O", "O", "O", "O", "O", "O", "O", "O", "O", "O", "O", "O", "O", "O", "O", "O", "O", "O", "O", "O", "O", "O", "O", "O", "O", "O", "O", "O", "O", "O", "O", "O", "O", "O", "Zr", "Zr", "Zr", "Zr", "Zr", "Zr", "Zr", "Zr", "Zr", "Zr", "Zr", "Zr", "Zr", "Ba", "Ba", "Ba", "Ba", "Ba", "Ba", "Ba", "Ba", "Ba", "Ba", "Ba", "Ba", "Ba"], "cell": [[5.848, 0.0, 0.0], [0.0, 5.848, 0.0], [0.00355, -0.018639, 50.509074]], "positions": [[1.546546, 1.380157, 50.504462], [1.544287, 1.392011, 8.31525], [1.545578, 1.385226, 16.635111], [4.438085, 1.524201, 8.456412], [4.439376, 1.517416, 16.776273], [1.414757, 4.298376, 50.372522], [1.412498, 4.31023, 8.18331], [1.413789, 4.303445, 16.503171], [4.306296, 4.442419, 8.324472], [4.307587, 4.435634, 16.644333], [0.106023, 5.626704, 2.097145], [0.107314, 5.619919, 10.417006], [0.108605, 5.613134, 18.736867], [2.702293, 3.025268, 2.065347], [2.703584, 3.018483, 10.385208], [2.704875, 3.011698, 18.705069], [1.562364, 1.341508, 4.161436], [1.563655, 1.334723, 12.481297], [1.564946, 1.327938, 20.801158], [4.498056, 1.551239, 4.022593], [4.499347, 1.544454, 12.342454], [4.500638, 1.537669, 20.662315], [1.351235, 4.289976, 4.297268], [1.352526, 4.283191, 12.617129], [1.353817, 4.276406, 20.93699], [4.286927, 4.499707, 4.158425], [4.288218, 4.492922, 12.478286], [4.289509, 4.486137, 20.798147], [5.743268, 0.214511, 6.222716], [5.744559, 0.207726, 14.542577], [3.146998, 2.815947, 6.254514], [3.148289, 2.809162, 14.574375], [3.14958, 2.802377, 22.894236], [-0.0, -0.0, -0.0], [0.001291, 5.841215, 8.319861], [0.002582, 5.83443, 16.639722], [2.925291, 2.917215, 8.319861], [2.926582, 2.91043, 16.639722], [0.000646, 5.844608, 4.159931], [0.001937, 5.837823, 12.479792], [0.003228, 5.831038, 20.799653], [2.924646, 2.920608, 4.159931], [2.925937, 2.913823, 12.479792], [2.927228, 2.907038, 20.799653], [2.95914, 0.033283, 2.074377], [2.960431, 0.026498, 10.394238], [2.961722, 0.019713, 18.714099], [0.180317, 3.105323, 2.08484], [0.181608, 3.098538, 10.404701], [0.182899, 3.091753, 18.724562], [2.890152, 5.807933, 6.245484], [2.891443, 5.801148, 14.565345], [5.668974, 2.735892, 6.235021], [5.670265, 2.729107, 14.554882], [5.671556, 2.722322, 22.874743], [1.315352, 1.59354, 25.005127], [1.315352, 1.593546, 33.506498], [1.315352, 1.593552, 42.007869], [4.239352, 1.293145, 25.004794], [4.239352, 1.293151, 33.506165], [4.239352, 1.293157, 42.007536], [4.239352, 1.293163, 50.508907], [1.615748, 4.51754, 25.005127], [1.615748, 4.517546, 33.506498], [1.615748, 4.517552, 42.007869], [4.539748, 4.217145, 25.004794], [4.539748, 4.217151, 33.506165], [4.539748, 4.217157, 42.007536], [4.539748, 4.217163, 50.508907], [0.003325, 5.829344, 27.130304], [0.003325, 5.82935, 35.631675], [0.003325, 5.829356, 44.133046], [2.927775, 2.905344, 27.130304], [2.927775, 2.90535, 35.631675], [2.927775, 2.905356, 44.133046], [1.615748, 1.293148, 29.25548], [1.615748, 1.293154, 37.756851], [1.615748, 1.29316, 46.258222], [4.539748, 1.593544, 29.255813], [4.539748, 1.59355, 37.757184], [4.539748, 1.593556, 46.258555], [1.315352, 4.217148, 29.25548], [1.315352, 4.217154, 37.756851], [1.315352, 4.21716, 46.258222], [4.239352, 4.517544, 29.255813], [4.239352, 4.51755, 37.757184], [4.239352, 4.517556, 46.258555], [0.003775, 5.829341, 22.879618], [0.003775, 5.829347, 31.380989], [0.003775, 5.829353, 39.88236], [0.003775, 5.829359, 48.383731], [2.927325, 2.905347, 31.380989], [2.927325, 2.905353, 39.88236], [2.927325, 2.905359, 48.383731], [0.00355, 5.829343, 25.004961], [0.00355, 5.829349, 33.506332], [0.00355, 5.829355, 42.007703], [2.92755, 2.905343, 25.004961], [2.92755, 2.905349, 33.506332], [2.92755, 2.905355, 42.007703], [2.924, 2.924, 0.0], [0.00355, 5.829346, 29.255646], [0.00355, 5.829352, 37.757017], [0.00355, 5.829358, 46.258388], [2.92755, 2.905346, 29.255646], [2.92755, 2.905352, 37.757017], [2.92755, 2.905358, 46.258388], [2.927547, 5.829344, 27.130304], [2.927547, 5.82935, 35.631675], [2.927547, 5.829356, 44.133046], [0.003553, 2.905344, 27.130304], [0.003553, 2.90535, 35.631675], [0.003553, 2.905356, 44.133046], [2.927553, 5.829341, 22.879618], [2.927553, 5.829347, 31.380989], [2.927553, 5.829353, 39.88236], [2.927553, 5.829359, 48.383731], [0.003547, 2.905347, 31.380989], [0.003547, 2.905353, 39.88236], [0.003547, 2.905359, 48.383731]]}, "structure_after_relaxing_A": {"symbols": ["O", "O", "O", "O", "O", "O", "O", "O", "O", "O", "O", "O", "O", "O", "O", "O", "O", "O", "O", "O", "O", "O", "O", "O", "O", "O", "O", "O", "O", "O", "O", "O", "O", "Zr", "Zr", "Zr", "Sn", "Sn", "Sn", "Sn", "Sn", "Zr", "Zr", "Zr", "Ba", "Ba", "Ba", "Pb", "Pb", "Pb", "Ba", "Ba", "Pb", "Pb", "Pb", "O", "O", "O", "O", "O", "O", "O", "O", "O", "O", "O", "O", "O", "O", "O", "O", "O", "O", "O", "O", "O", "O", "O", "O", "O", "O", "O", "O", "O", "O", "O", "O", "O", "O", "O", "O", "O", "O", "O", "Zr", "Zr", "Zr", "Zr", "Zr", "Zr", "Zr", "Zr", "Zr", "Zr", "Zr", "Zr", "Zr", "Ba", "Ba", "Ba", "Ba", "Ba", "Ba", "Ba", "Ba", "Ba", "Ba", "Ba", "Ba", "Ba"], "cell": [[5.848, 0.0, 0.0], [0.0, 5.848, 0.0], [0.00355, -0.018639, 50.509074]], "positions": [[1.3122, 1.588275, 50.47969], [1.544287, 1.392011, 8.31525], [1.537508, 1.39651, 16.634338], [4.438085, 1.524201, 8.456412], [4.428848, 1.505581, 16.771503], [1.622083, 4.515931, 50.387118], [1.412498, 4.31023, 8.18331], [1.426694, 4.316714, 16.512563], [4.306296, 4.442419, 8.324472], [4.320271, 4.427121, 16.642101], [0.092379, 5.62698, 2.096168], [0.107314, 5.619919, 10.417006], [0.103961, 5.617128, 18.745972], [2.722437, 3.002524, 2.079625], [2.703584, 3.018483, 10.385208], [2.713325, 3.009874, 18.706183], [1.583935, 1.311257, 4.165569], [1.563655, 1.334723, 12.481297], [1.59692, 1.301082, 20.811177], [4.515948, 1.568957, 4.038898], [4.499347, 1.544454, 12.342454], [4.53085, 1.563209, 20.686575], [1.322712, 4.26461, 4.290501], [1.352526, 4.283191, 12.617129], [1.320899, 4.241516, 20.929722], [4.266262, 4.51288, 4.15197], [4.288218, 4.492922, 12.478286], [4.264918, 4.515604, 20.816047], [5.743027, 0.206992, 6.223364], [5.744559, 0.207726, 14.542577], [3.144212, 2.819376, 6.261161], [3.148289, 2.809162, 14.574375], [3.125913, 2.818027, 22.897041], [0.009065, 0.021204, -0.026143], [0.001291, 5.841215, 8.319861], [0.003439, 5.838006, 16.642031], [2.925291, 2.917215, 8.319861], [2.929494, 2.912113, 16.640511], [-0.003351, 5.846471, 4.160746], [0.001937, 5.837823, 12.479792], [0.008769, 5.833433, 20.814086], [2.919996, 2.913043, 4.164395], [2.925937, 2.913823, 12.479792], [2.931686, 2.913026, 20.807339], [2.942937, 0.01771, 2.079144], [2.960431, 0.026498, 10.394238], [2.966995, 0.026123, 18.713647], [0.158542, 3.134233, 2.114381], [0.181608, 3.098538, 10.404701], [0.196023, 3.104319, 18.72881], [2.889178, 5.804597, 6.249597], [2.891443, 5.801148, 14.565345], [5.666061, 2.737732, 6.245214], [5.670265, 2.729107, 14.554882], [5.678106, 2.725164, 22.864048], [1.303622, 1.609323, 24.992684], [1.315352, 1.593546, 33.506498], [1.317156, 1.594953, 42.001739], [4.23128, 1.278932, 25.10197], [4.239352, 1.293151, 33.506165], [4.242712, 1.296704, 42.010123], [4.206926, 1.251176, 50.522414], [1.656701, 4.554838, 24.97213], [1.615748, 4.517546, 33.506498], [1.617802, 4.519986, 41.997095], [4.564446, 4.197875, 24.988047], [4.539748, 4.217151, 33.506165], [4.540233, 4.220095, 42.005897], [4.560973, 4.190665, 50.51117], [0.032398, 5.799113, 27.121386], [0.003325, 5.82935, 35.631675], [0.018643, 5.823654, 44.12625], [2.906958, 2.933952, 27.127855], [2.927775, 2.90535, 35.631675], [2.916209, 2.914057, 44.125139], [1.609225, 1.293182, 29.253298], [1.615748, 1.293154, 37.756851], [1.612726, 1.303324, 46.252892], [4.530009, 1.582332, 29.230898], [4.539748, 1.59355, 37.757184], [4.540065, 1.593194, 46.219847], [1.312999, 4.213887, 29.277396], [1.315352, 4.217154, 37.756851], [1.328077, 4.230329, 46.272653], [4.240576, 4.51043, 29.257402], [4.239352, 4.51755, 37.757184], [4.249602, 4.515553, 46.237635], [-0.078594, 6.036353, 22.881922], [-0.001938, 5.835274, 31.378695], [0.003775, 5.829353, 39.88236], [-0.033211, 5.845013, 48.374243], [2.933248, 2.89758, 31.37978], [2.927325, 2.905353, 39.88236], [2.962186, 2.879838, 48.367327], [-0.002608, 5.812416, 25.003895], [0.00355, 5.829349, 33.506332], [0.006119, 5.830696, 42.004089], [2.912295, 2.89976, 25.011538], [2.92755, 2.905349, 33.506332], [2.927996, 2.907705, 42.004126], [2.941713, 2.931045, -0.027284], [0.003007, 5.822778, 29.253447], [0.00355, 5.829352, 37.757017], [0.005169, 5.835827, 46.246568], [2.92196, 2.904659, 29.255607], [2.92755, 2.905352, 37.757017], [2.934815, 2.908308, 46.246694], [2.923919, 5.827869, 27.139842], [2.927547, 5.82935, 35.631675], [2.930249, 5.832867, 44.125809], [-0.00932, 2.893068, 27.115894], [0.003553, 2.90535, 35.631675], [0.00768, 2.910382, 44.127722], [2.910055, 5.818306, 22.898544], [2.926227, 5.827804, 31.380361], [2.927553, 5.829353, 39.88236], [2.931666, 5.837274, 48.359011], [-0.000155, 2.901558, 31.378205], [0.003547, 2.905353, 39.88236], [0.019655, 2.922145, 48.379928]]}}, "run_times": ["r²SCAN relaxation of a strained layer in the DFT code, 4 runs (20 atoms): 52 to 248 s each on 16 vCPUs (AMD EPYC, Intel Xeon).", "r²SCAN bands and permittivity of a strained layer in the DFT code, 2 runs (20 atoms): 120 to 442 s each on 16 vCPUs (Intel Xeon).", "r²SCAN, HSE06, dielectric-dependent hybrid and spin–orbit levels of a strained layer in the DFT code, 2 runs (20 atoms): 188 to 199 s each on 16 vCPUs (AMD EPYC, Intel Xeon).", "r²SCAN relaxation of the superlattice (120 atoms): 231 s on 16 vCPUs (Intel Xeon)."]}